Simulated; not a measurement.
{"formula": "TlNpVCl6", "space_group": "P-31c", "property": "effective masses", "method": {"name": "r²SCAN+U+rVV10 without spin–orbit coupling or phonons, as the bare bands' conductivity masses, averaged over each edge's carriers at 300 K", "program": "The DFT code and BoltzTraP2 26.3.1"}, "notes": ["A carrier's mass is the harmonic mean over directions.", "The distance to the next band is the least at one k-point, among the states within 0.1 eV of the edge.", "The masses are averaged over magnetic domains.", "The moments are held in their order, which a real crystal may have lost at 300 K. Another order, even of nearly the same energy, can halve or double a heavy mass.", "Values are capped at 50 mₑ. A heavier mass is only rough, and the interpolation's noise can make it far too light.", "These masses can depend strongly on the U, and with the same U two codes differed by a quarter in one of our tests. Real carriers in such a crystal may hop as small polarons, which are left out.", "In reality an actinide's 5f bands are much changed by spin–orbit coupling and by correlation, which are left out, so the figures for any edge that is made of them are only a rough guide.", "The remaining notes are on the crystal's structure and ground state.", "A partly filled 5f shell has several states in r²SCAN, and a calculation can end in one that is up to 0.1 eV per atom above the lowest, with another gap and another ranking of the magnetic orders.", "The ground state's moments on neptunium are the spins alone, without the orbital moments that spin–orbit coupling brings. The real moments on neptunium, and their order, may be quite different, or they may vanish.", "r²SCAN puts the filled 5f levels of neptunium too high and the empty ones too low, so the real gap may be much wider than r²SCAN's, as it was by 1.5 to 2 eV in our tests of three dioxides.", "With spin–orbit coupling a gap in r²SCAN+U+rVV10 is usually too narrow, so it needn't be nearer the real one than the gap without.", "r²SCAN+U+rVV10 can choose the wrong magnetic order, or give one to a crystal that really has none."], "caution": "Some of these results are doubtful; see the notes after them.", "structure": {"cell": {"a": 6.836, "c": 13.375}, "sites": [["Tl", "2b", 0, 0, 0], ["Np", "2c", "1/3", "2/3", 0.25], ["V", "2d", "2/3", "1/3", 0.25], ["Cl", "12i", 0.0271, 0.3829, 0.6393]], "relaxed_in": "r²SCAN+U+rVV10 (U = 1 eV on V)", "starting_structure": "a calculated one from the Alexandria database"}, "values": {"electron_mass_mₑ": "over 50", "electron_masses_by_direction_mₑ": {"in the ab plane": "over 50", "along c": "over 50"}, "electron_density_of_states_mass_mₑ": 25, "effective_density_of_conduction_states_at_300_K_per_cm3": 3.2e+21, "distance_to_the_next_conduction_band_of_its_spin_eV": 0.0, "hole_mass_mₑ": "over 50", "hole_masses_by_direction_mₑ": {"in the ab plane": "over 50", "along c": "over 50"}, "hole_density_of_states_mass_mₑ": 17, "effective_density_of_valence_states_at_300_K_per_cm3": 1.7e+21, "distance_to_the_next_valence_band_of_its_spin_eV": 0.0}, "ground_state": {"method": "r²SCAN+U+rVV10", "program": "dft", "energy_above_hull_meV_per_atom": 83, "magnetic_order": "antiferromagnetic"}, "notes_on_the_results": {"notes": ["Electrons: 1900 mₑ in the ab plane and 890 along c, with a harmonic mean of 1400. Their density-of-states mass, with all bands and valleys, is 25.1 mₑ. At the edge's own wavevector, the next band of its spin lies 0.01 eV higher. Among the states within 0.1 eV of the edge, that vertical distance falls to zero.", "Holes: 68 mₑ in the ab plane and 170 along c, with a harmonic mean of 85. Their density-of-states mass, with all bands and valleys, is 16.8 mₑ. At the edge's own wavevector, the next band of its spin lies 0.02 eV lower. Among the states within 0.1 eV of the edge, that vertical distance falls to zero.", "HSE06 puts a band edge in another valley, so the masses may differ from these.", "The gap of these bands, 1.92 eV, is well under HSE06's, 3.69, so their edges may be other states than the real ones, or have other shapes.", "The magnetic cell is twice as large as the crystal's primitive cell. That folds the bands, so the next band can be the same one, brought from another wavevector.", "The interpolation failed our checks on a uniform k-mesh of 54 points, so these masses are from one of 360, with any finer points near the band edges.", "The remaining notes are on the crystal's structure and ground state.", "In its magnetic order, a distortion strains the crystal by up to 1.5% and shifts atoms by up to 0.06 Å, which is averaged out in the structure that is given.", "The ground state's band edges weren't searched for again with spin–orbit coupling, so its gap with that may be too wide."], "on_the_method": {"known_error": "We have no test on magnets or on bands as narrow as its electrons' and holes', whose masses depend strongly on the functional and the U, and whose real carriers often hop as small polarons."}}, "run_times": {"this_property": ["r²SCAN+U+rVV10 single point with band energies, 21 runs (36 atoms, 54 k-points, spin-polarised): from 2.0 min (bands at 1 k-point) to 16 min (bands at 160 k-points) on 16 vCPUs, summing to 3.2 h.", "BoltzTraP2, band interpolation and Boltzmann transport, 3 runs (36 atoms, 34 bands): from 6 s (20 irreducible k-points) to 6 s (217 irreducible k-points) on 4 vCPUs, summing to 18 s.", "Together these used 51 vCPU-hours."]}}